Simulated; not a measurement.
{"formula": "MnInZrTe3", "space_group": "Cmcm", "property": "orbital make-up of the electronic states", "method": {"name": "r²SCAN+rVV10, with Löwdin's projections of the states", "program": "our DFT code", "known_error": "In our tests on 61 crystals, our DFT code and VASP agreed within 0.05 eV on a centre and 1 point on a share nine times in ten, but another choice of orbitals often changes a share by 10 to 60% of itself, and typically moves a centre by 0.1 eV, or by 0.3 for an early metal's d and 0.7 for a metal's p."}, "notes": ["Our DFT code projects the states on free atoms' orbitals, made orthogonal by Löwdin's method, and our own script averages over energy, so counts and shares are approximate.", "A shell's centre is the mean energy of the middle 80% of its filled states, over all its element's atoms, and its marks are the means around their 10% and 90% points. Its count includes its share of the bonds, so a formally empty shell has one too.", "Energies are from the Fermi level, and states are counted down to −12 eV, or −17 for In 5s, In 5p, Zr 4d, Te 5s and Te 5p. A shell may have gaps between its marks, so its centre is a mean and needn't be a level. Weight in a distant band can pull a mark far out, and the centre too.", "Densities of states are of both spins, and are converged to about 5%, except beside narrow peaks and in dips. Those at the Fermi level are averaged over about 0.1 eV, so beside a steep edge they take in its tail.", "The rest of the states lies in shells that aren't named, such as most elements' outer s, or in no orbital, as between the atoms. Most metals' empty p shells aren't projected on, so their neighbours' counts and shares take in part of that weight.", "These states are calculated without spin–orbit coupling, which would split In 5p and Te 5p.", "The remaining notes are on the crystal's structure and ground state.", "r²SCAN+rVV10 can give a metal moments that are too large, or that the real one lacks, and can choose the wrong order."], "caution": "The crystal's structure or ground state is in some doubt; see the notes after the results.", "values": {"filled_shells": {"Mn 3d": {"electrons_per_atom": 5.5, "centre_eV": -3.41, "lower_mark_eV": -4.6, "upper_mark_eV": -1.4}, "In 5s": {"electrons_per_atom": 1.8, "centre_eV": -4.1, "lower_mark_eV": -6.3, "upper_mark_eV": -1.3}, "In 5p": {"electrons_per_atom": 1.2, "centre_eV": null, "lower_mark_eV": null, "upper_mark_eV": -1.6}, "Zr 4d": {"electrons_per_atom": 3.0, "centre_eV": -2.66, "lower_mark_eV": null, "upper_mark_eV": -0.3}, "Te 5s": {"electrons_per_atom": 1.8, "centre_eV": -11.71, "lower_mark_eV": -12.3, "upper_mark_eV": -8.9}, "Te 5p": {"electrons_per_atom": 4.5, "centre_eV": -3.29, "lower_mark_eV": -5.4, "upper_mark_eV": -1.4}}, "states_at_the_fermi_level_per_eV_per_atom": 0.39, "mean_states_per_eV_per_atom_in_ranges_from_the_fermi_level": {"−1.5 to 0 eV": 0.35, "−0.3 to 0 eV": 0.31, "0 to 0.3 eV": 0.32, "0 to 1.5 eV": 0.56}, "shares_at_the_fermi_level_percent": {"Zr 4d": 57, "Mn 3d": 18, "Te 5p": 11, "In 5p": 7, "In 5s": 1, "Te 5s": 1, "the rest": 5}, "states_at_the_fermi_level_per_eV_per_atom_of_its_element": {"Mn 3d": 0.42, "In 5s": 0.028, "In 5p": 0.16, "Zr 4d": 1.33, "Te 5s": 0.006, "Te 5p": 0.084}}, "structure": {"cell": {"a": 4.107, "b": 14.991, "c": 10.909}, "sites": [["Mn", "4c", 0, 0.4576, 0.25], ["In", "4c", 0, 0.7563, 0.25], ["Zr", "4a", 0, 0, 0], ["Te", "4c", 0, 0.0752, 0.25], ["Te", "8f", 0, 0.3619, 0.0446]], "relaxed_in": "r²SCAN+rVV10", "starting_structure": "a calculated one from the Open Quantum Materials Database"}, "ground_state": {"method": "r²SCAN+rVV10", "program": "our DFT code", "energy_above_hull_meV_per_atom": 58, "magnetic_order": "antiferromagnetic", "kind_of_order_is_decided_in_this_method": false}, "notes_on_the_results": {"notes": ["Part of In 5p lies far down, among the s bands, which pull its lower mark down to −11.9 eV, and can pull its centre too, which comes out at −5.09 eV, so neither is given as a value.", "Part of Zr 4d lies far down, among the s bands, which pull its lower mark down to −7.2 eV, so that isn't given as a value.", "Within 1.5 eV of the Fermi level the density of states, per eV and atom and averaged over about 0.1 eV, is highest (0.93) at the upper end of that range. Within 1.5 eV of the Fermi level it is lowest (0.22) at +0.30 eV.", "The remaining notes are on the crystal's structure and ground state.", "The magnetic order is undecided, since the lowest states are too close to rank with confidence."]}, "run_times": {"this_property": ["Our DFT code, r²SCAN+rVV10 single point with density of states (24 atoms, 108 k-points, 480-point k-mesh for the density of states, spin-polarised): 7.5 min on 16 vCPUs (Intel Xeon)."]}}